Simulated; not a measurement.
{"formula": "SrAu2Zn4", "space_group": "P4_2/mnm", "property": "Bader charges", "method": {"name": "r²SCAN, with Bader's analysis of the density", "program": "our DFT code", "known_error": "In our tests on over 100 crystals, our DFT code's and VASP's mean charges of an element differed by 0.01 e in the median, and by about 0.3 e at most, in perchlorates, where our DFT code's match a calculation with all the electrons."}, "notes": ["A Bader charge is not an oxidation state: in a salt it's usually smaller, and in an alloy it also counts how the atoms share the space.", "Our own script averages the atoms' charges, and gives any maximum of the density on a bond between two like atoms of a non-metal or metalloid to those atoms.", "Electrons between the atoms, as in an electride, count as an atom's unless the density has a maximum there.", "The values leave out spin–orbit coupling."], "values": {"mean_charges_e": {"Sr": 1.42, "Au": -1.13, "Zn": 0.21}, "mean_basin_volumes_Å3": {"Sr": 18.0, "Au": 26.0, "Zn": 15.2}}, "structure": {"cell": {"a": 7.834, "c": 4.264}, "sites": [["Sr", "2a", 0, 0, 0], ["Au", "4f", 0.2826, 0.2826, 0], ["Zn", "8i", 0.1469, 0.5902, 0]], "relaxed_in": "r²SCAN", "starting_structure": "a calculated one from the Alexandria database"}, "ground_state": {"method": "r²SCAN", "program": "our DFT code", "energy_above_hull_meV_per_atom": 8, "magnetic_order": "none"}, "run_times": {"this_property": ["Our DFT code, r²SCAN single point with Bader charges (14 atoms, 350 k-points): 43 s on 4 vCPUs (AMD EPYC)."]}}